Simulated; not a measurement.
{"material": "amorphous SiO₂/largely crystalline HfO₂ with an oxide layer of 75% Ho and 25% Gd", "family": "dipole layers between amorphous silica and largely crystalline hafnia", "design": {"dopant": "Ho", "codopant": "Gd", "share": 25}, "added_cations_1e14_per_cm2": {"Gd": 1.81, "Ho": 5.44}, "method": "Learned potentials made this structure. NEP89 quenched the two films, and PET-MAD relaxed them, and then, with every mass set to 25 u, melted the middle of the stack at 5000 K, held it at 3200 K for 4.5 ps, cooled it to 1400 K in 9 ps and then to 100 K, and relaxed it. r²SCAN in VASP at 420 eV (PAW, Γ point, dipole correction) then relaxed it for up to 12 steps, towards 0.12 eV/Å. Atoms tagged 0 stayed where the potentials put them, and those tagged 2 moved as one body. A threshold shift is the vacuum step of a blank, which is the same stack with a layer of HfO₂, less this stack's. The learned potential is poor for open 4f shells, so it melted Y in place of Gd, and only the DFT relaxation tells the two apart. There Gd is trivalent, with its 4f electrons held in the core, so their levels are left out of the gap. The learned potential is poor for open 4f shells, so it melted Y in place of Ho, and only the DFT relaxation tells the two apart. There Ho is trivalent, with its 4f electrons held in the core, so their levels are left out of the gap. Our DFT code has no PAW file of Eu, Gd or Yb with 4f in the core, so VASP calculated these cells. The undoped ones are our DFT code's.", "check_against_measurements": "This method missed its check: for six elements, differences between mean shifts were 0.32 V off, where 0.25 was allowed and predicting no change gives 0.44. That supports a large change's direction, and not its size. The other quantities are unchecked. Measured with Gd alone, in other stacks: about −0.35 V from a cap of unknown dose, though +0.11 V without the gate's silicon overlayer (Caraveo-Frescas et al., Applied Physics Letters, 2012). No measured shift was compared for Ho.", "limits": "There is no silicon channel, gate metal or fixed charge, and the layer was put at the interface by hand. The potentials have no explicit long-range electrostatics. PET-MAD's energies favour large dipoles more than r²SCAN's do, so it probably exaggerates differences between layers. The slab's free faces can set its gap. The melt's height is fixed by an assumed volume for each oxide, which the added thickness mostly repeats.", "note": "This is one small glass. Its step scatters from glass to glass by 0.6 to 1.2 V, depending on the layer, so only the mean of many is a prediction. A state's shares are of its weight inside VASP's PAW spheres, and another division would give other shares.", "caution": "Some of these results are doubtful; see the notes after them.", "zero_of_the_shifts": "The blank only adds HfO₂ to HfO₂, which should shift nothing, yet its vacuum step lies 0.26 ± 0.05 V from that of the stack with no layer, for an unknown cause. So the zero of these shifts is unsure by about that much, and those from the blank were mostly more negative than the measured ones. This layer's mean shift is negative from the blank and positive from the stack with no layer, so the calculation doesn't show which way it moves a threshold.", "threshold_shift_of_all_cells_V": {"mean": -0.245, "standard_error": 0.076, "cells": 127, "mean_from_the_stack_with_no_layer": 0.015}, "r2SCAN": {"vacuum_step_hafnia_less_silica_eV": -0.502, "slab_gap_eV": 4.328, "highest_filled_state_shares": {"O": 0.91, "Si": 0.0, "Hf": 0.05, "Ho": 0.03, "Gd": 0.0}, "lowest_empty_state_shares": {"O": 0.31, "Si": 0.15, "Hf": 0.02, "Ho": 0.11, "Gd": 0.4}, "threshold_shift_V": -1.047, "largest_force_left_eV_per_angstrom": 0.246, "dopants": {"Gd": {"effective_coordination_number": 4.4, "oxygen_bond_angstrom": 2.22, "share_of_its_oxygens_on_Si": 0.56, "share_of_its_oxygens_on_Hf": 0.44}, "Ho": {"effective_coordination_number": 4.82, "oxygen_bond_angstrom": 2.238, "share_of_its_oxygens_on_Si": 0.43, "share_of_its_oxygens_on_Hf": 0.52}}, "Si_O_Si_bridges": 42, "oxygens_on_one_Si": 12, "O_O_bonds": 0}, "structure_from_the_learned_potentials": {"cell_angstrom": [10.5, 10.5, 29.0], "elements": "O O Si O O O O O O O Si O O O Si Si O O Si Si O O Si Si O O Si O Si Si O Si Si Si Si Si O Si Si O Si O Si O O O O O Si O O O O O O Si O O O O O O O Si O O Si O O O O O Hf O O Hf O O O O O Hf Hf Hf O Hf O O O O Hf O O O Hf O O Hf Hf O O O O O O O Hf O O O Hf Hf Hf O O O O O O O O Hf O O O Hf Hf Hf O Hf O Hf O O Hf O O O O Hf Hf Hf O O O Ho O O Ho Ho Ho Gd O O O O O O O O Ho O Gd Ho", "tags": "01011101001011010000100101111100011100000000010100001111011111011111100021121221221111222221221111221121121221112112212122112112122221121122122111111111111111111111", "positions_angstrom": [[8.918, 8.432, 8.293], [1.788, 2.166, 16.341], [9.775, 1.052, 7.06], [6.699, 1.978, 11.031], [9.213, 8.042, 10.931], [5.64, 10.072, 10.807], [4.837, 8.443, 7.891], [0.274, 5.317, 11.084], [6.283, 1.078, 8.507], [0.777, 1.049, 6.472], [8.807, 0.673, 13.898], [5.702, 6.305, 5.463], [0.304, 9.791, 10.031], [4.827, 6.426, 9.819], [7.134, 6.383, 6.335], [9.711, 8.498, 12.482], [3.78, 4.45, 5.208], [2.109, 9.531, 5.347], [1.842, 8.138, 6.189], [5.511, 2.351, 7.862], [9.856, 2.038, 13.638], [2.535, 3.349, 7.162], [4.111, 5.93, 5.859], [5.424, 6.866, 15.127], [6.579, 3.515, 7.639], [3.308, 9.996, 12.196], [0.59, 0.926, 9.771], [2.797, 5.769, 11.746], [2.01, 9.776, 13.121], [9.248, 9.235, 9.722], [4.159, 5.885, 7.483], [8.142, 3.76, 7.361], [2.794, 3.078, 8.731], [0.632, 2.022, 12.566], [1.707, 4.637, 11.238], [8.222, 5.935, 13.827], [8.94, 2.442, 6.76], [2.239, 0.499, 6.046], [9.228, 8.556, 6.703], [8.087, 7.658, 5.933], [5.133, 6.892, 8.326], [8.111, 5.044, 6.336], [3.501, 2.99, 5.897], [4.367, 2.756, 8.93], [4.866, 2.257, 6.387], [0.069, 1.67, 11.104], [2.849, 6.98, 5.54], [5.46, 8.465, 15.531], [3.508, 9.333, 8.221], [3.264, 0.193, 7.327], [6.653, 6.576, 7.877], [2.259, 8.384, 7.758], [8.039, 10.26, 9.998], [8.738, 5.036, 15.085], [1.515, 3.391, 12.36], [4.292, 9.267, 11.158], [0.204, 7.961, 6.245], [2.284, 4.175, 9.784], [4.02, 6.452, 14.464], [4.517, 7.783, 11.816], [1.851, 7.449, 16.431], [9.116, 9.98, 12.744], [8.663, 4.085, 8.872], [6.669, 0.672, 10.106], [3.396, 9.404, 9.805], [5.295, 4.993, 11.949], [4.398, 6.177, 11.394], [1.924, 1.691, 9.238], [9.247, 7.211, 13.407], [9.102, 10.183, 6.45], [2.8, 1.732, 5.115], [9.939, 0.973, 8.68], [10.427, 8.205, 23.459], [5.202, 0.11, 20.084], [10.468, 2.789, 18.093], [6.927, 2.957, 23.461], [5.265, 8.097, 20.019], [1.68, 4.25, 23.833], [3.427, 1.482, 22.071], [7.032, 7.782, 18.192], [10.425, 9.456, 21.875], [3.427, 2.956, 23.459], [5.127, 1.325, 18.419], [10.444, 9.352, 19.73], [5.124, 2.829, 20.058], [8.736, 6.695, 18.722], [8.677, 1.811, 23.885], [3.427, 6.733, 22.073], [6.928, 6.732, 22.073], [8.676, 9.5, 23.833], [8.677, 5.62, 22.36], [8.672, 8.106, 20.147], [10.428, 6.734, 22.069], [1.676, 1.809, 23.883], [1.652, 1.508, 18.301], [5.18, 5.375, 20.119], [3.19, 0.026, 18.234], [10.487, 4.064, 19.735], [3.427, 8.206, 23.46], [5.177, 1.81, 23.885], [1.654, 0.1, 20.24], [1.63, 4.76, 15.252], [10.426, 1.483, 22.072], [3.611, 2.67, 18.063], [5.425, 3.505, 14.912], [5.178, 7.06, 23.885], [5.295, 6.641, 18.5], [6.926, 9.455, 21.876], [10.426, 4.207, 21.879], [7.29, 1.244, 13.854], [6.995, 9.251, 19.738], [8.735, 1.508, 18.302], [6.928, 8.205, 23.46], [3.322, 5.281, 18.083], [10.289, 7.908, 18.232], [5.173, 4.25, 23.834], [8.674, 4.252, 23.835], [1.729, 8.096, 19.78], [6.927, 1.483, 22.073], [8.556, 2.402, 16.448], [8.679, 7.059, 23.885], [5.177, 0.369, 22.36], [8.673, 0.137, 20.167], [1.666, 5.364, 20.179], [3.427, 4.206, 21.875], [3.426, 4.006, 19.727], [6.869, 3.876, 19.804], [1.676, 0.37, 22.358], [5.521, 5.956, 16.487], [5.177, 5.62, 22.361], [5.176, 9.5, 23.833], [8.676, 0.371, 22.36], [6.927, 4.205, 21.877], [6.668, 2.628, 18.105], [3.439, 9.198, 19.793], [1.675, 9.5, 23.831], [10.417, 5.4, 18.153], [8.776, 5.374, 20.267], [3.427, 9.454, 21.876], [10.427, 2.956, 23.461], [1.609, 6.733, 18.259], [1.676, 5.62, 22.361], [1.676, 7.06, 23.885], [7.149, 5.215, 18.286], [8.949, 10.368, 15.272], [3.434, 3.858, 16.084], [0.856, 8.616, 12.668], [1.728, 2.84, 19.853], [7.019, 4.015, 16.314], [10.493, 3.368, 15.891], [6.35, 3.248, 12.786], [8.819, 5.444, 10.463], [2.462, 9.147, 14.5], [8.041, 4.951, 12.517], [1.446, 0.781, 13.186], [6.779, 6.576, 14.235], [10.448, 0.266, 18.221], [8.655, 2.858, 19.824], [4.98, 0.596, 16.496], [3.726, 7.913, 18.108], [6.826, 10.261, 15.81], [7.121, 0.06, 18.064], [3.508, 9.306, 16.369], [1.932, 6.769, 14.444]]}, "structure_after_r2SCAN": {"cell_angstrom": [10.5, 10.5, 29.0], "elements": "O O Si O O O O O O O Si O O O Si Si O O Si Si O O Si Si O O Si O Si Si O Si Si Si Si Si O Si Si O Si O Si O O O O O Si O O O O O O Si O O O O O O O Si O O Si O O O O O Hf O O Hf O O O O O Hf Hf Hf O Hf O O O O Hf O O O Hf O O Hf Hf O O O O O O O Hf O O O Hf Hf Hf O O O O O O O O Hf O O O Hf Hf Hf O Hf O Hf O O Hf O O O O Hf Hf Hf O O O Ho O O Ho Ho Ho Gd O O O O O O O O Ho O Gd Ho", "tags": "01011101001011010000100101111100011100000000010100001111011111011111100021121221221111222221221111221121121221112112212122112112122221121122122111111111111111111111", "positions_angstrom": [[8.918, 8.432, 8.293], [2.107, 2.743, 16.244], [9.775, 1.052, 7.06], [6.718, 2.026, 11.036], [9.298, 8.192, 10.922], [5.749, 10.07, 10.731], [4.837, 8.443, 7.891], [0.375, 5.639, 10.84], [6.283, 1.078, 8.507], [0.777, 1.049, 6.472], [9.017, 0.903, 13.861], [5.702, 6.305, 5.463], [0.368, 9.876, 10.025], [4.88, 6.451, 9.82], [7.134, 6.383, 6.335], [9.918, 8.724, 12.405], [3.78, 4.45, 5.208], [2.109, 9.531, 5.347], [1.842, 8.138, 6.189], [5.511, 2.351, 7.862], [9.953, 2.27, 13.514], [2.535, 3.349, 7.162], [4.111, 5.93, 5.859], [5.69, 7.199, 14.908], [6.579, 3.515, 7.639], [3.505, 10.183, 12.162], [0.602, 1.008, 9.761], [2.893, 5.891, 11.685], [2.144, 10.077, 13.008], [9.299, 9.326, 9.687], [4.159, 5.885, 7.483], [8.142, 3.76, 7.361], [2.794, 3.078, 8.731], [0.667, 2.28, 12.434], [1.743, 4.86, 11.111], [8.471, 6.209, 13.687], [8.94, 2.442, 6.76], [2.239, 0.499, 6.046], [9.228, 8.556, 6.703], [8.087, 7.658, 5.933], [5.133, 6.892, 8.326], [8.111, 5.044, 6.336], [3.501, 2.99, 5.897], [4.367, 2.756, 8.93], [4.866, 2.257, 6.387], [0.057, 1.874, 10.997], [2.849, 6.98, 5.54], [5.709, 8.8, 15.282], [3.508, 9.333, 8.221], [3.264, 0.193, 7.327], [6.653, 6.576, 7.877], [2.259, 8.384, 7.758], [8.103, 10.348, 9.966], [9.004, 5.397, 14.983], [1.475, 3.676, 12.241], [4.383, 9.348, 11.117], [0.204, 7.961, 6.245], [2.322, 4.246, 9.717], [4.299, 6.73, 14.253], [4.601, 7.876, 11.779], [2.276, 7.778, 16.26], [9.314, 10.19, 12.711], [8.663, 4.085, 8.872], [6.723, 0.733, 10.097], [3.422, 9.442, 9.8], [5.419, 5.092, 11.96], [4.499, 6.261, 11.406], [1.952, 1.712, 9.219], [9.542, 7.435, 13.343], [9.102, 10.183, 6.45], [2.8, 1.732, 5.115], [9.939, 0.973, 8.68], [10.828, 8.77, 23.204], [5.578, 0.621, 19.865], [10.842, 3.204, 18.037], [7.328, 3.522, 23.207], [5.696, 8.611, 19.759], [2.081, 4.815, 23.578], [3.828, 2.047, 21.817], [7.422, 8.3, 17.887], [10.827, 10.021, 21.621], [3.828, 3.52, 23.204], [5.502, 1.787, 18.188], [10.85, 9.841, 19.499], [5.504, 3.343, 19.869], [9.126, 7.193, 18.449], [9.078, 2.376, 23.631], [3.828, 7.298, 21.819], [7.329, 7.297, 21.818], [9.077, 10.065, 23.579], [9.079, 6.184, 22.106], [9.054, 8.63, 19.853], [10.829, 7.299, 21.815], [2.077, 2.374, 23.629], [2.04, 1.993, 18.17], [5.567, 5.9, 19.874], [3.546, 0.49, 18.034], [10.86, 4.573, 19.54], [3.828, 8.771, 23.206], [5.578, 2.374, 23.63], [2.036, 0.648, 20.007], [1.962, 5.191, 15.028], [10.828, 2.048, 21.818], [4.003, 3.122, 17.874], [5.746, 3.853, 14.806], [5.579, 7.624, 23.631], [5.706, 7.136, 18.266], [7.327, 10.02, 21.622], [10.827, 4.772, 21.624], [7.478, 1.415, 13.854], [7.397, 9.76, 19.518], [9.122, 1.988, 18.135], [7.33, 8.77, 23.206], [3.674, 5.711, 17.86], [10.726, 8.333, 18.047], [5.574, 4.815, 23.579], [9.075, 4.817, 23.581], [2.124, 8.639, 19.583], [7.328, 2.047, 21.819], [8.973, 2.903, 16.326], [9.081, 7.624, 23.631], [5.578, 0.934, 22.106], [9.07, 0.664, 19.95], [2.028, 5.911, 19.93], [3.828, 4.771, 21.621], [3.829, 4.49, 19.508], [7.227, 4.373, 19.591], [2.077, 0.935, 22.103], [5.832, 6.346, 16.297], [5.578, 6.185, 22.106], [5.578, 10.065, 23.579], [9.077, 0.936, 22.106], [7.328, 4.77, 21.623], [7.03, 3.095, 17.932], [3.844, 9.695, 19.582], [2.076, 10.065, 23.577], [10.799, 5.792, 17.832], [9.219, 5.941, 20.013], [3.828, 10.019, 21.621], [10.828, 3.521, 23.207], [2.032, 7.194, 18.115], [2.077, 6.185, 22.106], [2.077, 7.624, 23.631], [7.531, 5.71, 18.072], [9.241, 10.641, 15.246], [3.76, 4.334, 15.906], [1.066, 8.864, 12.534], [2.136, 3.382, 19.67], [7.34, 4.392, 16.171], [10.836, 4.071, 16.004], [6.549, 3.405, 12.763], [8.87, 5.669, 10.302], [2.531, 9.549, 14.44], [8.244, 5.169, 12.424], [1.613, 1.083, 12.934], [7.041, 6.91, 14.019], [10.836, 0.723, 18.01], [9.008, 3.401, 19.626], [5.375, 0.954, 16.35], [4.076, 8.338, 17.957], [7.152, 10.462, 15.772], [7.505, 0.547, 17.899], [3.81, 9.718, 16.177], [2.227, 7.147, 14.284]]}, "notes_on_the_results": {"known_limit": "Where our DFT code holds a lanthanide's 4f shell in the core, it uses pslibrary's PAW files with an added f projector. That projector was set by agreement with VASP, so a repeat in VASP isn't wholly independent. "}, "run_times": ["melt and quench of 2 cells with the learned potential PET-MAD, 64 runs (164 atoms): 2,476 to 5,236 s each on 4 vCPUs (AMD EPYC, Intel Xeon).", "r²SCAN relaxation in VASP, 128 runs (164 atoms): 1,748 to 6,874 s each on 16 vCPUs (AMD EPYC, Intel Xeon).", "HSE06 single point in VASP, 4 runs (164 atoms): 1,313 to 2,103 s each on 16 vCPUs (AMD EPYC, Intel Xeon)."]}